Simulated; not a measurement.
{"formula": "Mn2Pt9Zn", "space_group": "P4/mmm", "property": "plasma frequency and Fermi velocity", "method": {"name": "r²SCAN", "program": "The DFT code and BoltzTraP2 26.3.1", "known_error": "In our tests on 28 metals, its plasma frequencies missed the measured ones by 13% in the median and were mostly too high, most of all in the magnets Fe and FeSn, at 1.7 and 2.6 times the measured."}, "notes": ["BoltzTraP2 interpolated the bands from 1836 irreducible k-points. The sums over the Fermi surface are at 300 K, without spin–orbit coupling. The plasma frequency is Drude's, unscreened. All electrons are taken to have one mean free path λ, which isn't calculated. Correlations that make electrons heavier are left out.", "These are the figures of the magnetic order that is given, and can change much with that order.", "The remaining notes are on the crystal's structure and ground state.", "r²SCAN can give a metal moments that are too large, or that the real one lacks, and can choose the wrong order."], "values": {"plasma_frequency_eV": 4.92, "rms_fermi_velocity_1e5_m_per_s": 4.21, "resistivity_times_mean_free_path_1e-16_ohm_m2": 9.54, "lowest_plasma_frequency_eV": 4.39, "highest_plasma_frequency_eV": 5.16, "resistivity_times_mean_free_path_along_best_axis_1e-16_ohm_m2": 8.8, "resistivity_times_mean_free_path_along_worst_axis_1e-16_ohm_m2": 11.5, "spin_polarisation_of_current_percent": -4}, "structure": {"cell": {"a": 3.908, "c": 11.688}, "sites": [["Mn", "2g", 0, 0, 0.3319], ["Pt", "1c", 0.5, 0.5, 0], ["Pt", "2e", 0, 0.5, 0.5], ["Pt", "2h", 0.5, 0.5, 0.3327], ["Pt", "4i", 0, 0.5, 0.1659], ["Zn", "1a", 0, 0, 0]], "relaxed_in": "r²SCAN", "starting_structure": "a calculated one from the Alexandria database"}, "ground_state": {"method": "r²SCAN", "program": "dft", "energy_above_hull_meV_per_atom": 0, "magnetic_order": "ferromagnetic"}, "notes_on_the_results": {"notes": ["The plasma frequency is 5.16 eV in the ab plane and 4.39 along c, with a root mean square of 4.92.", "The resistivity times λ is 8.80 × 10⁻¹⁶ Ω m² in the ab plane and 11.5 along c, with a harmonic mean of 9.54.", "The mean plasma frequency is 3.42 eV for the majority spin and 3.54 eV for the minority spin, which add in squares. In these sums the two spins have 0.44 and 0.33 states per eV and atom, with root-mean-square velocities of 3.87 and 4.63 × 10⁵ m/s. With one relaxation time, the current's spin polarisation is 4%, in favour of the minority spin."]}, "run_times": {"this_property": ["r²SCAN single point with band energies, 16 runs (12 atoms, 648 k-points, spin-polarised): from 25 s (bands at 56 k-points) to 60 s (bands at 320 k-points) on 16 vCPUs (AMD EPYC), summing to 11 min.", "BoltzTraP2, band interpolation and Boltzmann transport, 5 runs (12 atoms): from 10 s (22 bands, 56 irreducible k-points) to 34 s (23 bands, 1,836 irreducible k-points) on 4 vCPUs (Intel Xeon), summing to 83 s.", "Together these used 3.0 vCPU-hours."]}}